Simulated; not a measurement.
{"formula": "Sr3TbRhO6", "space_group": "R-3c", "property": "refractive index and optical absorption", "method": {"name": "r²SCAN by independent particles, moved to HSE06's gap, without excitons, local fields, phonons or spin–orbit coupling", "program": "our DFT code"}, "notes": ["The 4f electrons of Tb are held in the core, so every transition from or to them is missing, and the real crystal can absorb light below these onsets.", "If this gap lies between the filled and the empty d levels of Rh, excitations within that shell can absorb light far below it.", "The onsets share the error of HSE06's gap. In our tests on 13 compounds of Ru, Rh or Os without moments, to which it gave under 2.3 eV, HSE06's gap was always wider than the measured one, by 0.35 eV on average.", "Coordinates of k are in the reciprocal axes of the conventional cell.", "The remaining notes are on the crystal's structure and ground state.", "Tb is calculated as trivalent, with its 4f electrons held in the core, so their moment and levels are left out. Its PAW file is pslibrary's, regenerated with an added f projector that was set by agreement with VASP.", "Tb's filled 4f level can really lie above the anions' bands, and narrow the gap greatly.", "The gap in r²SCAN is usually too narrow, unless a real 4f level lies inside it."], "values": {"refractive_index_at_long_wavelengths": 2.04, "electronic_permittivity": 4.14, "refractive_index_at_589_nm": 2.08, "refractive_index_at_589_nm_by_polarisation": {"across c": 2.04, "along c": 2.17}, "birefringence_at_long_wavelengths": 0.114, "birefringence_at_589_nm": 0.127, "abbe_number": 30, "onset_of_direct_absorption_at_1_per_μm_eV": 4.17, "onset_above_band_gap_eV": 0.14, "onset_of_direct_absorption_at_10_per_μm_eV": 4.39, "direct_absorption_at_589_nm_per_μm": 0, "efficiency_of_an_ideal_solar_cell_0.5_μm_thick_by_direct_absorption_percent": 0.0}, "structure": {"cell": {"a": 9.785, "c": 11.35}, "sites": [["Sr", "18e", 0.3695, 0, 0.25], ["Tb", "6a", 0, 0, 0.25], ["Rh", "6b", 0, 0, 0], ["O", "36f", 0.0226, 0.1796, 0.3884]], "relaxed_in": "r²SCAN", "starting_structure": "a calculated one from the Materials Project"}, "ground_state": {"method": "r²SCAN", "program": "our DFT code", "energy_above_hull_meV_per_atom": 0, "magnetic_order_without_4f_moments": "none"}, "notes_on_the_results": {"notes": ["Every transition is moved up by 1.49 eV, which makes the least direct gap 4.13 eV, as in HSE06. The band gap in HSE06 is 4.04 eV, and without phonons nothing is absorbed between the two.", "The transition across r²SCAN's least direct gap, at the zone-boundary point k = (0.5, 0.5, 0), is forbidden or nearly so: its Kane energy 2|p|²/m is under 0.01 eV. The first transition at that point whose mean Kane energy is 1 eV or more lies 2.06 eV higher.", "The polarisations' onsets lie close together: their spread, from where one reaches 1 per μm to where all do, is 0.02 eV.", "Up to 11 eV, the mean ε₂, smoothed, has peaks of 1.1 at 4.5 eV, 5.7 at 6.3 eV and 5.7 at 7.1 eV."], "on_the_method": {"known_error": "We have no test with 4f electrons held in the core, and in our tests on 54 other crystals with direct gaps over 1.2 eV, it missed the refractive index measured below the gap by 3% on average."}}, "run_times": {"this_property": ["Our DFT code, HSE06 single point with band energies (22 atoms, 32 k-points, bands at 1 k-point): 93 s on 16 vCPUs (AMD EPYC).", "Our DFT code, r²SCAN single point with independent-particle optics, 2 runs (22 atoms, 54 k-points): 23 s (1 k-point for the optics, 85 empty bands) and 21 min (117 empty bands) on 4 vCPUs (AMD EPYC).", "Together these used 1.8 vCPU-hours."]}}